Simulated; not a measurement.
{"formula": "SrSeO3", "space_group": "P2_1/m", "property": "point defect", "of": {"defect": "interstitial O"}, "method": {"name": "r²SCAN supercell at one k-point, searched from several starting structures in PBEsol, relaxed in VASP, given its energies by single points in our DFT code, corrected for its size, and set against HSE06's band edges", "program": "VASP 6.6.1 for the supercells' structures, with our DFT code for their energies, our DFT code for the band edges and the permittivity, and pydefect 0.10.1 for the correction", "known_error": "This sort of defect wasn't checked systematically, but donors' levels deeper than 0.1 eV were 0.4 eV from measured ones on average, and anion vacancies' 0.6 eV, and localised holes were up to 0.8 eV too deep; formation energies were 0.5 eV off for Schottky and Frenkel pairs, nearly all in halides, and a like calculation of neutral oxygen vacancies was 0.8 eV off. All those tests but the oxygen vacancies' had VASP's energies for the supercells, and not our DFT code's. The cells weren't relaxed again in our DFT code, which would usually change the energies only slightly."}, "notes": ["Charges from +2 to −2 were calculated, in a supercell of 60 atoms whose images lie 10.5 Å apart. There, at one mean-value k-point, away from Γ, VASP relaxed 18 defect structures with PBEsol, and then, with r²SCAN, the best at each charge that the defect held. A relaxation stops, often at its first step in the second functional, once it is predicted to gain under 4 meV more in the first or 8 meV in the second, and that gain is counted. One that runs out of steps may have up to 50 meV left. The size correction (after Kumagai and Oba) uses a static permittivity of 7.7 to 18.5 by axis.", "The remaining notes are on the crystal's structure and ground state.", "The gap in r²SCAN is typically 20 to 30% too narrow, by our tests."], "caution": "Some of these results are doubtful; see the notes after them.", "values": {"host_band_gap_eV": 5.15, "stable_charges": [2, 1, 0, -1, -2], "transition_levels": [{"charges": "+2/+1", "above_valence_band_eV": 0.69, "below_conduction_band_eV": 4.46}, {"charges": "+1/0", "above_valence_band_eV": 0.76, "below_conduction_band_eV": 4.39}, {"charges": "0/-1", "above_valence_band_eV": null, "below_conduction_band_eV": null}, {"charges": "-1/-2", "above_valence_band_eV": 3.47, "below_conduction_band_eV": 1.68, "kind": "hole localised at the defect"}], "formation_energy_with_fermi_level_at_valence_band_top_eV": {"+2": null, "+1": 1.83, "0": 2.58, "-1": 4.61, "-2": 8.08}, "formation_energy_with_fermi_level_in_mid_gap_eV": 2.04, "growth_for_these_energies": {"favours_the_defect": "most", "chemical_potentials_from_elements_at_0_K_eV": {"O": -1.1}, "in_equilibrium_with": ["O₂ gas at 1000 K and 1 bar"]}, "opposite_growth": {"chemical_potentials_from_elements_at_0_K_eV": {"O": -1.84}, "in_equilibrium_with": ["solid SrSe from the Materials Project"], "adds_to_formation_energy_eV": 0.74}, "unpaired_electrons": {"+2": 2, "+1": 1, "0": 0, "-1": 1, "-2": 0}}, "structure": {"cell": {"a": 4.469, "b": 5.476, "c": 6.55, "beta": 107.23}, "sites": [["Sr", "2e", 0.1563, 0.25, 0.2997], ["Se", "2e", 0.4326, 0.25, 0.8422], ["O", "2e", 0.8275, 0.25, 0.8899], ["O", "4f", 0.3222, 0.0103, 0.6708]], "relaxed_in": "r²SCAN", "starting_structure": "a measured one from the Crystallography Open Database"}, "ground_state": {"method": "r²SCAN", "program": "our DFT code", "energy_above_hull_meV_per_atom": 0, "magnetic_order": "none"}, "notes_on_the_results": {"notes": ["Aligned by the mean electrostatic potential, HSE06's valence-band top lies 0.60 eV below r²SCAN's, and its conduction-band bottom 0.34 eV above r²SCAN's, whose gap is 4.21 eV with the supercell's settings. Unless it is said below, a deep level stays put while those edges move, so its depth changes by that edge's shift.", "The formation energies and levels are from single points in our DFT code with r²SCAN, at the same k-point, on the structures that VASP relaxed: the perfect cell's and the defect's at charges of +2, +1, 0, −1 and −2, and also as the trapped hole distorts it. The elements' energies are our DFT code's too, as the chemical potentials are. The structures, the spins, the orbitals that decide which states count and the relaxation that follows a capture are VASP's. So are r²SCAN's own gap and band edges above, and the energy by which the perfect crystal traps a carrier, which therefore compares only roughly with the energies here.", "The level (0/−1) isn't settled, since if the localised hole comes out too deep, it comes out too near the valence band. The crossing (0/−2) doesn't depend on that, and lies 2.75 eV above the valence-band top. At the level (−1/−2) the hole is localised on and around one O (one with 1 Se and 3 Sr neighbours). Its energy is taken from the orbital that it empties, in the distorted cell with that orbital filled, since r²SCAN would spread it out, and moves with the valence-band top from r²SCAN to HSE06. In our tests holes that spread this far over their neighbours came out 0.2 to 0.3 eV too deep in a cell of the usual size.", "At a charge of −2, it has 2 Se at 1.97 Å and 2 Sr at 2.55 to 2.62 Å. At a charge of 0, it has 1 O at 1.49 Å. At a charge of +1, with one unpaired electron and 55% of the atoms' spin on two O, it has 1 O at 1.42 Å. At a charge of +2, with two unpaired electrons and 75% of the atoms' spin on two O, it has 1 O at 1.27 Å, and one Se atom has moved 0.8 Å away from it. At a charge of −1 the defect has the localised hole. 30% of its orbital is on one O, with 24% on one Se and 22% on another O nearby. The first O's bond to Se, of 1.85 Å, hardly changes, and its 3 bonds to Sr, of 2.50 to 2.56 Å, lengthen by between 0.02 and 0.07 Å. Another bond of 1.98 Å, between one O and one Se, lengthens by 0.30 Å.", "From its element at 0 K, whatever else that would form, it costs 1.10 eV less.", "The following capture's numbers are only for information, and aren't settled, since the carrier is loosely trapped, and in GaN such a one's emission came out 0.8 eV too low. At a charge of −1 the defect can capture an electron from the conduction-band bottom, which frees 1.67 eV. The atoms then move, by 3.1 amu^½ Å in mass-weighted distance, and give 1.30 eV to phonons, so the emission peaks at 0.38 eV. Of that relaxation, 0.39 eV is the correction for the cell's size, mostly for the ions' polarisation beyond it. The motion and its forces are only those within the cell. By the forces that set off that motion, the phonons' mean energy is 65 meV, and so the Huang–Rhys factor is 20. That makes the band 0.68 eV wide at half its height in the cold, and 0.74 eV at 300 K. The two states' parabolas cross 0.03 eV up, which is the classical barrier to capture without light. Any error in HSE06's gap passes into these energies.", "By this method a hole also traps itself in the perfect crystal, by 0.60 eV, so no more than the rest of its depth binds it to the defect.", "These numbers aren't settled, and are only for information. Counted from the valence-band top, the runs put the level (0/−1) at 2.03 eV.", "O₂ is taken as no richer than at 1000 K and 1 bar, and all else is at 0 K. With the Fermi level less than 1.11 eV below the conduction-band bottom its energy is below zero, so it would form until it had pushed the Fermi level back.", "By this method, the last hole at a charge of +2 and +1 is bound hardly more deeply, if at all, than one that traps itself in the perfect crystal, which gains 0.60 eV with its self-interaction avoided. So it may belong or pass to the host, and those charges may not be stable. The charge +1 is stable by only 0.03 eV, which is within this method's error, so it may not be stable at all. Each charge's spin was chosen at a k-point that splits degenerate levels, and in PBEsol unless another came close there, so a higher one may be the true one. Only its likeliest places were calculated, so a lower one may have been missed. Only the nearest neighbours are listed, so longer bonds may be left out. HSE06 often makes so wide a gap too narrow, by a few tenths of an eV or, in the widest, by over 2 eV, so levels may lie further from one edge or both than is given, and one just inside the true gap may be missed. The edges' error also passes into the formation energies of charged states, and of those with a shallow or localised carrier.", "At one or more charges, the potentials at the distant atoms, on which the correction for the supercell's size is aligned, disagree among themselves. So that correction is unusually uncertain there, and the values that it's likeliest to spoil aren't given."]}, "run_times": {"this_property": ["Our DFT code, r²SCAN single point, 8 runs: from 7 s (10 atoms, 60 k-points) to 34 s (61 atoms, 1 k-point, spin-polarised, charged cell) on 4 vCPUs, summing to 2.8 min.", "Our DFT code, HSE06 single point with band energies (10 atoms, 36 k-points, bands at 2 k-points): 23 s on 16 vCPUs (AMD EPYC).", "Our DFT code, r²SCAN single point with band energies, 2 runs (10 atoms, 144 k-points): 6 s (bands at 4 k-points) and 11 s (bands at 16 k-points) on 4 vCPUs.", "Our DFT code, r²SCAN DFPT Γ-point phonons, permittivity and Born charges with their ground state (10 atoms, 60 k-points, further k-points of its own for the field's response): 18 s on 16 vCPUs (AMD EPYC).", "pydefect, finite-size charge corrections, 23 runs: 2 to 4 s each on 4 vCPUs, summing to 48 s.", "Its runs, timed or not, include those on the perfect crystal, and any on an element, but not those behind its hull of competing phases."]}}